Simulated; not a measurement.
{"formula": "Ba2RhPtZn6", "space_group": "Fm-3m", "property": "plasma frequency and Fermi velocity", "method": {"name": "r²SCAN", "program": "The DFT code and BoltzTraP2 26.3.1", "known_error": "In our tests on 28 metals, its plasma frequencies missed the measured ones by 13% in the median and were mostly too high, most of all in the magnets Fe and FeSn, at 1.7 and 2.6 times the measured."}, "notes": ["BoltzTraP2 interpolated the bands from 104 irreducible k-points. The sums over the Fermi surface are at 300 K, without spin–orbit coupling. The plasma frequency is Drude's, unscreened. All electrons are taken to have one mean free path λ, which isn't calculated. Correlations that make electrons heavier are left out."], "structure": {"cell": {"a": 9.75}, "sites": [["Ba", "8c", 0.25, 0.25, 0.25], ["Rh", "4a", 0, 0, 0], ["Pt", "4b", 0.5, 0.5, 0.5], ["Zn", "24e", 0.2476, 0, 0]], "relaxed_in": "r²SCAN", "starting_structure": "a calculated one from the Alexandria database"}, "values": {"plasma_frequency_eV": 3.38, "rms_fermi_velocity_1e5_m_per_s": 6.86, "resistivity_times_mean_free_path_1e-16_ohm_m2": 31.7}, "ground_state": {"method": "r²SCAN", "program": "dft", "energy_above_hull_meV_per_atom": 11, "magnetic_order": "none"}, "notes_on_the_results": {"notes": ["On their own k-mesh, these sums have 0.22 states per eV and atom at the Fermi level."]}, "run_times": {"this_property": ["r²SCAN single point with band energies, 2 runs (10 atoms, 6×6×6 k-mesh): 11 s (bands at 20 k-points) and 15 s (bands at 45 k-points) on 4 vCPUs (Intel Xeon).", "r²SCAN single point with band energies, 3 runs (10 atoms, 6×6×6 k-mesh): from 11 s (bands at 104 k-points) to 23 s (bands at 320 k-points) on 16 vCPUs (AMD EPYC), summing to 50 s.", "BoltzTraP2, band interpolation and Boltzmann transport, 3 runs (10 atoms, 5 bands): from 7 s (20 irreducible k-points) to 9 s (104 irreducible k-points) on 4 vCPUs (AMD EPYC), summing to 25 s.", "Together these used 17 vCPU-minutes."]}}